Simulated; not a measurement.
{"title": "First ligand exchange, on α-cristobalite SiO₂(101) with 4.9 single silanols per nm²: SiPh(OMe)₃ binds at O–H and loses OMe as MeOH", "sort": "first ligand exchange", "process": "Steps of this sort occur in an inhibitor's adsorption for area-selective deposition. These molecules and this surface are one of many combinations that were calculated for comparison, and need not be a working process.", "equation": "O–H* + SiPh(OMe)₃ → O–SiPh(OMe)₂* + MeOH", "notation": "A star marks what is bound to the surface. Ph is phenyl and OMe is methoxo.", "surface": "α-cristobalite SiO₂(101) with 4.9 single silanols per nm²", "molecules": ["SiPh(OMe)₃, trimethoxy(phenyl)silane", "MeOH, methanol"], "series": [{"series": "on several surfaces: SiPh(OMe)₃ binds at X–H and loses OMe as MeOH", "what_changes": "the surface", "here": "α-cristobalite SiO₂(101) with 4.9 single silanols per nm²"}, {"series": "on α-cristobalite SiO₂(101) with 4.9 single silanols per nm²: a precursor of Si binds at O–H and loses OMe as MeOH", "what_changes": "the rest of the precursor", "here": "SiPh(OMe)₃"}, {"series": "on α-cristobalite SiO₂(101) with 4.9 single silanols per nm²: SiPh(OMe)₃ binds at O–H and loses L as HL", "what_changes": "which ligand L reacts", "here": "OMe"}], "method": {"slab": "The slab was cut from the bulk crystal, with two sheets of tetrahedra. Its lowest layers are held at the bulk's places, and their cut bonds are capped with H. Its top was annealed with the learned potential PET-MAD-S 1.6, and r²SCAN+rVV10 then chose among several forms. The cell has r²SCAN+rVV10's own lattice constants. For this record DFT relaxed all but the 40 held atoms of the slab's 112 (Si₃₂H₁₆O₆₄), in a periodic cell of 12.86 by 12.86 Å at 99° (1.63 nm²) that is 27.5 Å high.", "dft": "Plane-wave PAW DFT in our DFT code, with a cutoff of 540 eV (around which the plane waves fade out), the Γ point alone, Gaussian smearing of 0.01 eV and a dipole correction. Each gas is one molecule in a box, at the same cutoff. Structures were converged on r²SCAN+rVV10's own forces, to 0.03 eV/Å unless a doubt says otherwise, by our optimiser, in which a learned potential only chooses the next point. Each energy is then a single point with a search for lower electronic states, magnetic ones included. The values in HSE06-D3(BJ), rev-vdW-DF2, RPBE and ωB97M-V are such single points on r²SCAN+rVV10's structures, and not those methods' own minima or saddles. RPBE has no dispersion term, so can put a state that dispersion binds, as it does a large adsorbed molecule, far too high.", "search": "Paths were searched with the potential PET-MAD (PET-MAD-S 1.6, learned from r²SCAN without spin), with D3(BJ) added. From 8 choices of reacting atoms it relaxed 224 poses with the bonds half made, tried to climb from 32 of them to saddles, and drove the bonds from 20 other starts, and found 49 paths, repeats included. The choices were of these sorts: at an OH bonded to one Si, with that group's own hydrogen; at an OH bonded to one Si, whose proton is passed on by an OH bonded to one Si. A second learned potential made 192 further searches for saddles and relaxed 200 poses of the adsorbed gas. The path that is given began as the second potential's proposal. 10 of the lowest paths were then tried in DFT. The record gives one that runs downhill from the gas if there is one, and otherwise the lowest, preferring those without side reactions. Each saddle has a negative curvature in DFT, and was followed down on both sides. A lower path, or another reaction altogether, may exist. Any barrier between the gas and the path's start wasn't searched for in DFT.", "zero_point_terms": "They are harmonic, from the vibrations of 15 atoms at and around the reacting bonds, with all the others held. Each is for r²SCAN+rVV10's own states, and needn't suit a method whose value is between others. None is given for a value whose free molecule isn't wholly among those atoms.", "warnings": "The optimiser's points go through the program's interface for dynamics, which can warn of a trajectory's energy whenever the search jumps to an unrelated structure. A real change of electronic state at a given structure shows against its single point, and is then listed as a doubt."}, "known_errors": ["This sort of step missed our check against measurements. Against 4 measured apparent activation energies, of silanes with silica's OH and of water with Al–CH₃, with zero-point terms added, r²SCAN+rVV10 was off by 0.27 eV on average (31% of their mean size), and too low in 2. On the same structures the error was 0.26 eV (30%) in HSE06-D3(BJ), 0.28 eV (33%) in rev-vdW-DF2, 0.48 eV (56%) in RPBE. Of 5 differences over 0.3 eV between those cases, r²SCAN+rVV10 had the right sign in 3, and was off by 0.45 eV (55%) on average. One reference was measured in supercritical CO₂, and one is our slope through two measured rates. No barrier of a metal precursor, or on a nitride, was checked. As a rough test of energies, one molecule's ligand exchanges in r²SCAN+rVV10 released this share of a whole cycle's measured heat, which includes the film's condensation: 72% for Al₂O₃.", "In 97 random steps of this kind, searched with one potential, a second search with twice the tries found a path more than 0.1 eV lower, or one with no barrier, in 16, where barriers averaged 0.9 eV. Three slower ones hadn't ended, and neither search can find a mechanism that wasn't among its routes.", "On our structures, mostly of non-metals, VASP's single points repeated 133 of r²SCAN+rVV10's barriers to 0.008 eV on average (1% of their mean size), and 159 reaction energies to 0.012 eV (1%). A finer k-mesh moved such values by under 0.01 eV on average (under 1%), and by 0.17 eV at most.", "Energies are electronic ones, extrapolated to no smearing, with no zero-point, thermal or entropy terms and no spin–orbit coupling. They hold for this slab and coverage, and the slab's size wasn't varied for this case."], "doubts": ["Some of these results are doubtful; see the notes after them."], "reacting_bonds": {"site_and_mechanism": "at an OH bonded to one Si, whose proton is passed on by an OH bonded to one Si", "bonds_to_form": ["H101–O126", "Si113–O105", "H109–O97"], "bonds_to_break": ["O97–H101", "Si113–O126", "O105–H109"]}, "outcome": "One saddle was found on the path.", "values": [{"quantity": "barrier", "definition": "The energy of the saddle less that of the adsorbed complex. The path itself starts 0.93 eV above the latter, and no barrier between those two was calculated.", "eV": {"r²SCAN+rVV10": 1.13, "HSE06-D3(BJ)": 1.26, "rev-vdW-DF2": 1.11, "RPBE": 1.55, "ωB97M-V": 1.34}, "agreement": "The slab's 4 methods with dispersion span 0.23 eV, or 20% of r²SCAN+rVV10's value.", "zero_point_term_to_add_eV": {"r²SCAN+rVV10": -0.14}}, {"quantity": "saddle's energy from the gas", "definition": "The energy of the saddle less that of the reactants apart. It's negative where the saddle lies below the gas's level.", "eV": {"r²SCAN+rVV10": -0.04, "HSE06-D3(BJ)": 0.0, "rev-vdW-DF2": 0.04, "RPBE": 1.6, "ωB97M-V": 0.13}, "agreement": "The slab's 4 methods with dispersion disagree on the sign, and span 0.17 eV. RPBE, without dispersion, has the opposite sign to r²SCAN+rVV10."}, {"quantity": "reverse barrier", "definition": "The energy of the saddle less that of the path's end.", "eV": {"r²SCAN+rVV10": 1.02, "HSE06-D3(BJ)": 1.19, "rev-vdW-DF2": 1.01, "RPBE": 1.73, "ωB97M-V": 1.21}, "agreement": "The slab's 4 methods with dispersion span 0.20 eV, or 20% of r²SCAN+rVV10's value.", "zero_point_term_to_add_eV": {"r²SCAN+rVV10": -0.14}}, {"quantity": "largest rise", "definition": "Each method's own largest rise from one state to a later one, between the reactants and the products, among the states that it calculated. In r²SCAN+rVV10 it's from the adsorbed complex to the saddle.", "eV": {"r²SCAN+rVV10": 1.13, "HSE06-D3(BJ)": 1.26, "rev-vdW-DF2": 1.11, "RPBE": 1.6, "ωB97M-V": 1.34}, "agreement": "The slab's 4 methods with dispersion span 0.23 eV, or 20% of r²SCAN+rVV10's value.", "zero_point_term_to_add_eV": {"r²SCAN+rVV10": -0.14}}, {"quantity": "adsorption energy", "definition": "The energy of the adsorbed complex less that of the reactants apart. It's negative where the gas binds, before it reacts. Only places near the reacting sites were searched.", "eV": {"r²SCAN+rVV10": -1.18, "HSE06-D3(BJ)": -1.26, "rev-vdW-DF2": -1.07, "RPBE": 0.05, "ωB97M-V": -1.21}, "agreement": "The slab's 4 methods with dispersion agree on the sign, and span 0.19 eV, or 16% of r²SCAN+rVV10's value. RPBE, without dispersion, has the opposite sign to r²SCAN+rVV10."}, {"quantity": "reaction energy", "definition": "The energy of the products apart less that of the reactants apart. It's negative where the step releases energy. The surface after was relaxed from this path's end, and may not be in its lowest form.", "eV": {"r²SCAN+rVV10": -0.66, "HSE06-D3(BJ)": -0.78, "rev-vdW-DF2": -0.58, "RPBE": -0.09, "ωB97M-V": -0.68}, "agreement": "The slab's 4 methods with dispersion agree on the sign, and span 0.20 eV, or 30% of r²SCAN+rVV10's value. RPBE, without dispersion, has the same sign as r²SCAN+rVV10."}, {"quantity": "reaction energy to the lowest product found", "definition": "The same equation's energy, to the lowest product of a separate search over sites and conformers, which a learned potential proposed and DFT relaxed. No path to that product was calculated. This case's series take this value. Its route or site, before it relaxed: at an OH bonded to one Si, whose proton is passed on by an OH bonded to one Si. In it O98 is bonded to Si74 and Si113; H102 is bonded to O105; O105 is bonded to H102 and Si81; Si113 is bonded to O98, O136, O126 and C119.", "eV": {"r²SCAN+rVV10": -0.91, "HSE06-D3(BJ)": -1.06, "rev-vdW-DF2": -0.84, "RPBE": -0.17, "ωB97M-V": -0.94}, "agreement": "The slab's 4 methods with dispersion agree on the sign, and span 0.22 eV, or 24% of r²SCAN+rVV10's value. RPBE, without dispersion, has the same sign as r²SCAN+rVV10."}, {"quantity": "reaction energy before anything leaves", "definition": "The energy of the path's end less that of the reactants apart.", "eV": {"r²SCAN+rVV10": -1.06, "HSE06-D3(BJ)": -1.19, "rev-vdW-DF2": -0.97, "RPBE": -0.13, "ωB97M-V": -1.08}, "agreement": "The slab's 4 methods with dispersion agree on the sign, and span 0.22 eV, or 21% of r²SCAN+rVV10's value. RPBE, without dispersion, has the same sign as r²SCAN+rVV10."}, {"quantity": "desorption energy of what leaves", "definition": "The energy of the products apart less that of the path's end. It includes the surface's relaxation afterwards, and no barrier to it was searched for.", "eV": {"r²SCAN+rVV10": 0.41, "HSE06-D3(BJ)": 0.41, "rev-vdW-DF2": 0.39, "RPBE": 0.04, "ωB97M-V": 0.4}, "agreement": "The slab's 4 methods with dispersion agree on the sign, and span 0.02 eV, or 5% of r²SCAN+rVV10's value. RPBE, without dispersion, has the same sign as r²SCAN+rVV10.", "zero_point_term_to_add_eV": {"r²SCAN+rVV10": -0.05}}], "rate_constants": {"about": "log₁₀ of rates in s⁻¹ over one saddle at one site, by harmonic transition-state theory. Each takes its method's energies, and r²SCAN+rVV10's quantum vibrations of the atoms that the zero-point terms cover, with those under 50 cm⁻¹ raised to that. The spread is that of the methods with dispersion. It isn't the whole error, since tunnelling, other paths, anharmonic motion and the other atoms' entropy are left out. None is given where a barrier is too low for the theory, or from a molecule that the method binds by under 3kT. They haven't been checked against measurements, and aren't rates of growth or etching.", "tables": [{"of": "From the adsorbed complex over the saddle. The molecule can desorb instead, so this doesn't rank gases by how readily they react.", "rates": [{"celsius": 100, "log10_per_second": {"r²SCAN+rVV10": -1.4, "HSE06-D3(BJ)": -3.2, "rev-vdW-DF2": -1.0, "RPBE": null, "ωB97M-V": -4.2}, "spread_in_decades": 3.2}, {"celsius": 200, "log10_per_second": {"r²SCAN+rVV10": 1.3, "HSE06-D3(BJ)": 0.0, "rev-vdW-DF2": 1.6, "RPBE": null, "ωB97M-V": -0.9}, "spread_in_decades": 2.5}, {"celsius": 300, "log10_per_second": {"r²SCAN+rVV10": 3.1, "HSE06-D3(BJ)": 2.0, "rev-vdW-DF2": 3.4, "RPBE": null, "ωB97M-V": 1.3}, "spread_in_decades": 2.1}, {"celsius": 400, "log10_per_second": {"r²SCAN+rVV10": 4.4, "HSE06-D3(BJ)": 3.4, "rev-vdW-DF2": 4.6, "RPBE": null, "ωB97M-V": 2.8}, "spread_in_decades": 1.8}]}, {"of": "Backwards from the path's end over the saddle. The molecule can desorb instead, so this doesn't rank gases by how readily they react.", "rates": [{"celsius": 100, "log10_per_second": {"r²SCAN+rVV10": -0.8, "HSE06-D3(BJ)": -3.1, "rev-vdW-DF2": -0.7, "RPBE": null, "ωB97M-V": -3.3}, "spread_in_decades": 2.6}, {"celsius": 200, "log10_per_second": {"r²SCAN+rVV10": 1.6, "HSE06-D3(BJ)": -0.2, "rev-vdW-DF2": 1.7, "RPBE": null, "ωB97M-V": -0.4}, "spread_in_decades": 2.1}, {"celsius": 300, "log10_per_second": {"r²SCAN+rVV10": 3.1, "HSE06-D3(BJ)": 1.6, "rev-vdW-DF2": 3.2, "RPBE": null, "ωB97M-V": 1.5}, "spread_in_decades": 1.7}, {"celsius": 400, "log10_per_second": {"r²SCAN+rVV10": 4.2, "HSE06-D3(BJ)": 3.0, "rev-vdW-DF2": 4.3, "RPBE": null, "ωB97M-V": 2.8}, "spread_in_decades": 1.5}]}]}, "states": {"about": "All of these are r²SCAN+rVV10's, unless a key names another method. An atom's number is its place in the cell, and a bonded neighbour is any atom within about 1.3 times the sum of the covalent radii, which at a saddle can be a mere contact. Energies count from the surface before the step, with any arriving gas far away. An imaginary wavenumber is from DFT's curvature along a direction that the optimiser's model gave, so its size is a lower limit. Stiff vibrations are the harmonic ones above 1300 cm⁻¹, of the atoms around the reacting bonds alone. A slab's gap and edges are those of the whole thin slab at its k-points, surface states and underside included, so they aren't the material's own. Where a molecule has no bound empty level, its LUMO is a state of its box. The dipole is the whole cell's, and is positive where its positive end is on top.", "in_order": [{"state": "the surface before the step", "is": "a minimum", "lengths_Å": {"H109–O97": 2.55, "O97–H101": 0.97, "O105–H109": 0.96}, "stiff_vibrations_per_cm": [3722, 3802], "bonded_neighbours_Å": {"O97": "H101 0.97, Si73 1.63", "H101": "O97 0.97", "O105": "H109 0.96, Si81 1.63", "H109": "O105 0.96"}, "bader_charges_e": {"O97": -1.46, "H101": 0.62, "O105": -1.45, "H109": 0.62}, "gap_eV": {"r²SCAN+rVV10": 6.72, "HSE06-D3(BJ)": 7.77}, "band_edges_from_the_vacuum_eV": {"r²SCAN+rVV10": {"highest_filled": -8.31, "lowest_empty": -1.59}, "HSE06-D3(BJ)": {"highest_filled": -9.17, "lowest_empty": -1.4}}, "dipole_e_Å": -0.08}, {"state": "the arriving gas", "is": "a molecule of SiC₉H₁₄O₃", "lengths_Å": {"Si113–O126": 1.64}, "stiff_vibrations_per_cm": [1483, 1497, 1500, 2998, 3056, 3098], "bonded_neighbours_Å": {"Si113": "O131 1.63, O136 1.63, O126 1.64, C119 1.85", "O126": "C125 1.42, Si113 1.64"}, "bader_charges_e": {"Si113": 3.23, "O126": -1.42}, "homo_lumo_gap_eV": {"r²SCAN+rVV10": 5.14, "HSE06-D3(BJ)": 5.9}}, {"state": "the adsorbed complex", "is": "a minimum off the path, the lowest that was found with the gas whole, which may lie at another site", "energy_eV": -1.18, "lengths_Å": {"Si113–O126": 1.63, "O131–H102": 1.68, "C116–H112": 2.42}, "stiff_vibrations_per_cm": [1484, 1498, 1505, 3008, 3078, 3124, 3755, 3758], "bonded_neighbours_Å": {"H102": "O98 0.99", "H112": "O108 0.97", "Si113": "O136 1.63, O126 1.63, O131 1.65, C119 1.84", "C116": "H122 1.08, C117 1.39, C115 1.39", "O126": "C125 1.43, Si113 1.63", "O131": "C130 1.44, Si113 1.65"}, "bader_charges_e": {"H102": 0.65, "H112": 0.62, "Si113": 3.23, "C116": -0.05, "O126": -1.41, "O131": -1.41, "sum over the atoms from the gas": 0.06}, "gap_eV": {"r²SCAN+rVV10": 5.03, "HSE06-D3(BJ)": 5.79}, "dipole_e_Å": 0.47}, {"state": "the path's start", "is": "a minimum", "energy_eV": -0.25, "lengths_Å": {"H101–O126": 2.12, "Si113–O105": 1.74, "H109–O97": 1.57, "O97–H101": 0.97, "Si113–O126": 1.71, "O105–H109": 1.0}, "other_bonds_since_the_reactants": "Si81–O136 formed"}, {"state": "the saddle", "is": "a saddle", "energy_eV": -0.04, "lengths_Å": {"H101–O126": 1.22, "Si113–O105": 1.7, "H109–O97": 1.27, "O97–H101": 1.18, "Si113–O126": 1.83, "O105–H109": 1.14}, "angles_deg": {"O97–H101–O126": 158, "Si113–O126–H101": 115, "O126–Si113–O105": 86, "H109–O105–Si113": 118, "H101–O97–H109": 81, "O105–H109–O97": 161}, "imaginary_wavenumber_per_cm": 927, "bonded_neighbours_Å": {"O97": "H101 1.18, Si73 1.62", "H101": "O97 1.18, O126 1.22", "O105": "H109 1.14, Si113 1.70, Si81 1.77", "H109": "O105 1.14", "Si113": "O131 1.66, O105 1.70, O136 1.81, O126 1.83, C119 1.85", "O126": "H101 1.22, C125 1.43, Si113 1.83"}, "bader_charges_e": {"O97": -1.5, "H101": 0.66, "O105": -1.57, "H109": 0.65, "Si113": 3.24, "O126": -1.34}, "gap_eV": {"r²SCAN+rVV10": 5.21, "HSE06-D3(BJ)": 5.97}, "dipole_e_Å": 0.87, "other_bonds_since_the_reactants": "Si81–O136 formed"}, {"state": "the path's end", "is": "a minimum", "energy_eV": -1.06, "lengths_Å": {"H101–O126": 0.97, "Si113–O105": 1.63, "H109–O97": 0.97, "O97–H101": 1.89, "Si113–O126": 4.68, "O105–H109": 2.33}, "bonded_neighbours_Å": {"O97": "H109 0.97, Si73 1.63", "H101": "O126 0.97", "O105": "Si81 1.62, Si113 1.63", "H109": "O97 0.97", "Si113": "O136 1.62, O105 1.63, O131 1.65, C119 1.84", "O126": "H101 0.97, C125 1.42"}, "bader_charges_e": {"O97": -1.45, "H101": 0.6, "O105": -1.68, "H109": 0.62, "Si113": 3.23, "O126": -1.16}, "gap_eV": {"r²SCAN+rVV10": 4.41, "HSE06-D3(BJ)": 5.6}, "dipole_e_Å": 0.33}, {"state": "the surface after the step", "is": "a minimum", "lengths_Å": {"Si113–O105": 1.63, "H109–O97": 0.96, "O105–H109": 2.43}, "stiff_vibrations_per_cm": [3798], "bonded_neighbours_Å": {"O97": "H109 0.96, Si73 1.63", "O105": "Si81 1.62, Si113 1.63", "H109": "O97 0.96", "Si113": "O136 1.62, O105 1.63, O131 1.65, C119 1.84"}, "bader_charges_e": {"O97": -1.45, "O105": -1.68, "H109": 0.61, "Si113": 3.24}, "gap_eV": {"r²SCAN+rVV10": 5.07, "HSE06-D3(BJ)": 5.82}, "band_edges_from_the_vacuum_eV": {"r²SCAN+rVV10": {"highest_filled": -6.55, "lowest_empty": -1.48}, "HSE06-D3(BJ)": {"highest_filled": -6.97, "lowest_empty": -1.15}}, "dipole_e_Å": 0.56}, {"state": "the leaving gas", "is": "a molecule of CH₄O", "lengths_Å": {"H101–O126": 0.96}, "stiff_vibrations_per_cm": [1376, 1474, 1494, 1508, 2989, 3035, 3115, 3832], "bonded_neighbours_Å": {"H101": "O126 0.96", "O126": "H101 0.96, C125 1.42"}, "bader_charges_e": {"H101": 0.56, "O126": -1.11}, "homo_lumo_gap_eV": {"r²SCAN+rVV10": 6.43, "HSE06-D3(BJ)": 7.07}}]}, "structures": {"about": "Positions in Å of the reacting groups and the atoms that hold them, with the vacuum along +z. The slab is periodic in its plane, so two bonded atoms may be printed a cell apart. The minima and saddles are r²SCAN+rVV10's.", "the path's start": "Si73 4.91 7.45 12.31; Si81 5.07 12.21 12.97; O97 5.08 8.24 13.73; H101 4.62 8.08 14.56; O105 4.90 10.79 14.04; H109 5.01 9.82 13.81; Si113 4.51 11.25 15.67; C114 7.08 11.11 16.79; C115 8.12 11.47 17.64; C116 7.92 12.44 18.62; C117 6.68 13.05 18.73; C118 5.65 12.71 17.87; C119 5.83 11.73 16.89; H120 7.26 10.34 16.05; H121 9.09 10.98 17.54; H122 8.73 12.71 19.28; H123 6.52 13.81 19.50; H124 4.69 13.21 17.96; C125 4.49 9.02 17.32; O126 4.36 9.59 16.03; H127 4.55 9.78 18.10; H128 3.63 8.38 17.52; H129 5.40 8.42 17.38; C130 2.06 11.12 16.86; O131 2.94 11.75 15.92; H132 1.10 11.62 16.80; H133 2.45 11.22 17.88; H134 1.93 10.06 16.63; C135 4.64 14.17 15.04; O136 4.75 12.81 14.66; H137 3.77 14.30 15.68; H138 5.55 14.48 15.57; H139 4.52 14.78 14.14", "the saddle": "Si73 4.89 7.51 12.34; Si81 5.05 12.16 12.93; O97 5.04 8.32 13.74; H101 4.65 8.59 14.82; O105 4.92 10.70 13.91; H109 5.04 9.59 13.64; Si113 4.55 11.09 15.52; C114 7.13 10.75 16.58; C115 8.19 10.99 17.45; C116 8.02 11.84 18.53; C117 6.79 12.46 18.74; C118 5.74 12.23 17.86; C119 5.89 11.37 16.77; H120 7.29 10.07 15.74; H121 9.15 10.51 17.27; H122 8.84 12.03 19.21; H123 6.65 13.13 19.58; H124 4.79 12.73 18.02; C125 4.64 8.60 17.02; O126 4.40 9.28 15.79; H127 4.64 9.30 17.85; H128 3.85 7.86 17.17; H129 5.61 8.10 16.98; C130 2.16 10.71 16.83; O131 2.98 11.44 15.92; H132 1.20 11.22 16.87; H133 2.61 10.71 17.83; H134 2.02 9.69 16.50; C135 4.58 14.02 15.15; O136 4.72 12.69 14.68; H137 3.69 14.09 15.78; H138 5.47 14.31 15.71; H139 4.46 14.68 14.29", "the path's end": "Si73 4.91 7.46 12.36; Si81 5.07 12.23 12.73; O97 5.09 8.12 13.84; H101 5.25 7.37 15.57; O105 4.88 11.38 14.11; H109 5.14 9.08 13.91; Si113 4.29 11.54 15.62; C114 6.88 10.69 16.32; C115 7.86 10.20 17.17; C116 7.56 9.97 18.51; C117 6.28 10.22 18.99; C118 5.30 10.70 18.14; C119 5.58 10.95 16.78; H120 7.12 10.86 15.27; H121 8.85 9.99 16.78; H122 8.32 9.58 19.17; H123 6.05 10.03 20.03; H124 4.30 10.87 18.52; C125 6.68 6.61 16.64; O126 5.34 7.06 16.48; H127 6.76 6.19 17.65; H128 6.94 5.82 15.92; H129 7.40 7.43 16.56; C130 2.82 9.25 16.10; O131 2.91 10.65 15.79; H132 1.97 9.11 16.76; H133 3.73 8.89 16.59; H134 2.67 8.68 15.18; C135 3.31 13.71 16.91; O136 3.81 13.09 15.72; H137 2.42 13.18 17.28; H138 4.07 13.72 17.69; H139 3.03 14.73 16.66"}, "notes_on_the_results": {"doubts": ["The path's start lies 0.93 eV above the adsorbed complex. No path up to it was converged, so a higher saddle may lie there. Or a much easier way may start from that complex."]}, "run_times": ["search for the step's paths with the learned potential PET-MAD and D3(BJ) (139 atoms): 5,778 s on 16 vCPUs (AMD EPYC).", "first guesses at the step's saddles with the learned potential PET-MAD and D3(BJ) (139 atoms): 324 s on 16 vCPUs (Intel Xeon).", "searches for saddles and their ends with a learned potential, and not DFT, 3 runs (139 atoms): 56 to 255 s each on one shared H100.", "turning groups about their bonds, with no energies: 3 s on 4 vCPUs (AMD EPYC).", "relaxations with a learned potential, and not DFT, 2 runs (133 to 139 atoms): 56 to 71 s each on one shared H100.", "checks of the proposed structures with the learned potential PET-MAD and D3(BJ), 2 runs (139 atoms): 46 to 3,946 s each on 8 vCPUs (AMD EPYC, Intel Xeon).", "r²SCAN+rVV10 relaxation in our DFT code, with the learned potential PET-MAD choosing the steps, 11 runs (112 to 139 atoms): 40 to 118 s each on 16 vCPUs (AMD EPYC).", "r²SCAN+rVV10 single point in our DFT code, with a search for lower electronic states, 14 runs (112 to 139 atoms): 43 to 320 s each on 16 vCPUs (AMD EPYC, Intel Xeon).", "r²SCAN+rVV10 relaxation of a molecule in our DFT code, with the learned potential PET-MAD choosing the steps (27 atoms): 42 s on 16 vCPUs (AMD EPYC).", "r²SCAN+rVV10 single point of a molecule in our DFT code, with a search for lower electronic states (27 atoms): 62 s on 16 vCPUs (AMD EPYC).", "r²SCAN+rVV10 search for saddles and their ends in our DFT code, with the learned potential PET-MAD choosing the steps, 2 runs (139 atoms): 2,559 to 2,765 s each on 16 vCPUs (Intel Xeon).", "search for the lowest product with the learned potential PET-MAD and D3(BJ) (139 atoms): 753 s on 16 vCPUs (AMD EPYC).", "r²SCAN+rVV10 relaxation of a molecule in our DFT code, with the learned potential PET-MAD choosing the steps, 2 runs (6 atoms): 22 to 24 s each on 8 vCPUs (Intel Xeon).", "r²SCAN+rVV10 single point of a molecule in our DFT code, with a search for lower electronic states, 2 runs (6 atoms): 36 to 41 s each on 8 vCPUs (AMD EPYC).", "rev-vdW-DF2 single point in our DFT code, with a search for lower electronic states, 2 runs (112 to 133 atoms): 34 to 61 s each on 16 vCPUs (AMD EPYC).", "RPBE single point in our DFT code, with a search for lower electronic states, 2 runs (112 to 133 atoms): 29 to 42 s each on 16 vCPUs (AMD EPYC).", "HSE06-D3(BJ) single point in our DFT code, with a search for lower electronic states, 2 runs (112 to 133 atoms): 14 to 18 s each on one H200.", "ωB97M-V single point in our DFT code, with a search for lower electronic states, 2 runs (112 to 133 atoms): 27 to 29 s each on one H200.", "rev-vdW-DF2 single point of a molecule in our DFT code, with a search for lower electronic states (27 atoms): 36 s on 16 vCPUs (AMD EPYC).", "RPBE single point of a molecule in our DFT code, with a search for lower electronic states (27 atoms): 26 s on 16 vCPUs (Intel Xeon).", "HSE06-D3(BJ) single point of a molecule in our DFT code, with a search for lower electronic states (27 atoms): 10 s on one H200.", "ωB97M-V single point of a molecule in our DFT code, with a search for lower electronic states (27 atoms): 22 s on one H200.", "rev-vdW-DF2 single point of a molecule in our DFT code, with a search for lower electronic states (6 atoms): 21 s on 8 vCPUs (AMD EPYC).", "RPBE single point of a molecule in our DFT code, with a search for lower electronic states (6 atoms): 14 s on 8 vCPUs (AMD EPYC).", "HSE06-D3(BJ) single point of a molecule in our DFT code, with a search for lower electronic states (6 atoms): 24 s on 8 vCPUs (AMD EPYC).", "ωB97M-V single point of a molecule in our DFT code, with a search for lower electronic states (6 atoms): 77 s on 8 vCPUs (Intel Xeon).", "rev-vdW-DF2 single points on 4 structures in our DFT code, with a search for lower electronic states (139 atoms): 217 s on 16 vCPUs (AMD EPYC).", "RPBE single points on 4 structures in our DFT code, with a search for lower electronic states (139 atoms): 144 s on 16 vCPUs (AMD EPYC).", "HSE06-D3(BJ) single points on 4 structures in our DFT code, with a search for lower electronic states (139 atoms): 49 s on one H200.", "ωB97M-V single points on 4 structures in our DFT code, with a search for lower electronic states (139 atoms): 103 s on one H200.", "r²SCAN+rVV10 force constants by finite differences in our DFT code, 6 runs (27 to 139 atoms): 359 to 1,064 s each on 16 vCPUs (AMD EPYC, Intel Xeon).", "r²SCAN+rVV10 force constants by finite differences in our DFT code (6 atoms): 141 s on 8 vCPUs (AMD EPYC)."]}